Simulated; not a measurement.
{"formula": "SrCa7Mn7TiO24", "space_group": "R3m", "property": "Bader charges", "method": {"name": "r²SCAN+U (U = 1.7 eV on Mn and 1.4 eV on Ti), with Bader's analysis of the density", "program": "our DFT code", "known_error": "In our tests on over 100 crystals, our DFT code's and VASP's mean charges of an element differed by 0.01 e in the median, and by about 0.3 e at most, in perchlorates, where our DFT code's match a calculation with all the electrons."}, "notes": ["Sites are numbered by element in the order of the structure's list, and are given only where an element's atoms differ by 0.05 e or more.", "A Bader charge is not an oxidation state: in a salt it's usually smaller, and in an alloy it also counts how the atoms share the space.", "Our own script averages the atoms' charges, and gives any maximum of the density on a bond between two like atoms of a non-metal or metalloid to those atoms.", "The remaining notes are on the crystal's structure and ground state.", "In our tests on oxides, the gap in r²SCAN with a U missed measured ones by 0.5 eV on average, and was about as often too wide as too narrow.", "r²SCAN+U can choose the wrong magnetic order, or give one to a crystal that really has none."], "values": {"mean_charges_e": {"Sr": 1.62, "Ca": 1.63, "Mn": 2.05, "Ti": 2.37, "O": -1.24}, "charges_of_unlike_sites_e": {"O1": -1.24, "O2": -1.27, "O3": -1.28, "O4": -1.23, "O5": -1.23, "O6": -1.22}, "mean_basin_volumes_Å3": {"Sr": 14.5, "Ca": 11.5, "Mn": 6.3, "Ti": 6.3, "O": 11.6}}, "structure": {"cell": {"a": 10.612, "c": 13}, "sites": [["Sr", "3a", 0, 0, -0.0009], ["Ca", "3a", 0, 0, 0.4959], ["Ca", "9b", 0.1653, 0.8347, 0.3307], ["Ca", "9b", 0.1678, 0.8322, 0.8321], ["Mn", "3a", 0, 0, 0.2489], ["Mn", "9b", 0.1662, 0.8338, 0.581], ["Mn", "9b", 0.1672, 0.8328, 0.0817], ["Ti", "3a", 0, 0, 0.7467], ["O", "9b", 0.0843, 0.9157, 0.1669], ["O", "9b", 0.0845, 0.9155, 0.6628], ["O", "9b", 0.2479, 0.7521, 0.4981], ["O", "9b", 0.2504, 0.7496, 0.9986], ["O", "18c", 0.0004, 0.2532, 0.9983], ["O", "18c", 0.0844, 0.4174, 0.1646]], "relaxed_in": "r²SCAN+U (U = 1.7 eV on Mn and 1.4 eV on Ti)", "starting_structure": "a calculated one from the Materials Project"}, "ground_state": {"method": "r²SCAN+U", "program": "our DFT code", "energy_above_hull_meV_per_atom": 59, "magnetic_order": "ferrimagnetic"}, "run_times": {"this_property": ["Our DFT code, r²SCAN+U single point with Bader charges (40 atoms, 108 k-points, spin-polarised): 3.2 min on 16 vCPUs (Intel Xeon)."]}}